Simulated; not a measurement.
{"series": "Zr on Al's site in different crystals, at a charge of 0, as a scatterer of heat", "what_changes": "the host, in order of its own conductivity", "about": "These values are gathered from the members' own records, and the series may have further members that aren't given here. A pair of members is compared in the methods that have both. The methods disagree on it if two put it in opposite orders, each by more than any stated margin, and it's otherwise too close to tell if one is within that margin. Signs are counted likewise. A percentage is null where the mean size is within the margin. Agreement between methods doesn't show that they're right.", "quantities": [{"quantity": "the thermal resistivity that 1e20 defects per cm³ add at 300 K, in m K/kW", "methods_and_checks": ["Each value is from VASP's force constants in that method, our T-matrix for one defect, and phono3py's Boltzmann equation, with our own sum over the three lowest branches. HSE06 and PBEsol take part of their force constants from r²SCAN, so the three aren't independent. Scattering by free carriers is left out, and for dopants that give them the measured added resistivity is typically four times r²SCAN's. For other impurities r²SCAN's is typically off by a factor of 1.6, either way. Both missed our pass mark of 1.5. Defects nearly always lower the conductivity, so the tally of signs says little here."], "members": [{"member": "Al2O3", "r²SCAN": 11.4, "HSE06": 11.2, "PBEsol": 11.9}, {"member": "AlN", "note": "It's rough in r²SCAN, for a reason that its own record gives.", "r²SCAN": 7.93}]}, {"quantity": "the fall in the conductivity, as a mean over directions, at 300 K with 1e20 defects per cm³, in per cent", "methods_and_checks": ["Each value is from VASP's force constants in that method, our T-matrix for one defect, and phono3py's Boltzmann equation, with our own sum over the three lowest branches. HSE06 and PBEsol take part of their force constants from r²SCAN, so the three aren't independent. Scattering by free carriers is left out, and for dopants that give them the measured added resistivity is typically four times r²SCAN's. For other impurities r²SCAN's is typically off by a factor of 1.6, either way. Both missed our pass mark of 1.5. Defects nearly always lower the conductivity, so the tally of signs says little here."], "members": [{"member": "Al2O3", "r²SCAN": 30.7, "HSE06": 29.2, "PBEsol": 30.0}, {"member": "AlN", "note": "It's rough in r²SCAN, for a reason that its own record gives.", "r²SCAN": 72.9}]}, {"quantity": "the guest's mean stiffness against being moved alone, as a change in per cent from that of the atom that it replaces", "methods_and_checks": ["Each value is from VASP's force constants in that method, our T-matrix for one defect, and phono3py's Boltzmann equation, with our own sum over the three lowest branches. HSE06 and PBEsol take part of their force constants from r²SCAN, so the three aren't independent. Scattering by free carriers is left out, and for dopants that give them the measured added resistivity is typically four times r²SCAN's. For other impurities r²SCAN's is typically off by a factor of 1.6, either way. Both missed our pass mark of 1.5."], "members": [{"member": "Al2O3", "r²SCAN": 33.0, "HSE06": 36.0, "PBEsol": 34.0}, {"member": "AlN", "note": "It's rough in r²SCAN, for a reason that its own record gives.", "r²SCAN": -19.0}]}]}